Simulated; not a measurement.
{"formula": "Ti3NiIr2Ga2Al", "space_group": "Amm2", "property": "relaxed structure and formation energy", "method": {"name": "r²SCAN", "program": "dft", "known_error": "On alloys and other crystals with few anions or none in our tests, it missed measured formation enthalpies by 0.05 eV per atom and volumes by 1.5% on average. Its competing phases and elements may have used any of our builds. Put on one zero, their energies agreed within 0.13 meV per atom in nine of ten, but about one magnetic run in fifty ended in another state."}, "notes": ["A learned potential took the relaxation's first steps, and DFT finished it. No distortion of lower symmetry was looked for, except any that an order of spins or orbitals brings, so the crystal may be unstable against one.", "The values with spin–orbit coupling rest on a further run, with no atom moved. All the others leave it out.", "The hull is built from a list of measured and predicted phases of these elements, in the same method. Most of those were relaxed by a learned potential and then loosely by DFT, which in a few left the potential's cell as it was.", "In our tests the cohesive energies of 22 transition metals missed by 0.4 eV per atom on average, and a compound carries its elements' errors in proportion.", "The states at the Fermi level are averaged over about 0.1 eV.", "A label such as Ti1 counts that element's sites, in the structure's order.", "Our list of phases has no other structure of this formula, so none was compared."], "structure": {"cell": {"a": 3.005, "b": 12.348, "c": 7.076}, "sites": [["Ti", "2a", 0, 0, 0], ["Ti", "4d", 0, 0.1949, 0.424], ["Ni", "2a", 0, 0, 0.6184], ["Ir", "4e", 0.5, 0.1644, 0.1199], ["Ga", "4e", 0.5, 0.135, 0.7493], ["Al", "2b", 0.5, 0, 0.3516]], "relaxed_in": "r²SCAN", "before_relaxation": {"source": "a calculated one from the Open Quantum Materials Database", "space_group": "Amm2", "cell": {"a": 3.003, "b": 12.42, "c": 7.137}, "sites": [["Ti", "2a", 0, 0, 0], ["Ti", "4d", 0, 0.1942, 0.4246], ["Ni", "2a", 0, 0, 0.6159], ["Ir", "4e", 0.5, 0.1645, 0.1202], ["Ga", "4e", 0.5, 0.1355, 0.7509], ["Al", "2b", 0.5, 0, 0.3482]]}}, "values": {"formation_energy_eV_per_atom": -0.824, "energy_above_hull_meV_per_atom": 5, "cohesive_energy_eV_per_atom": 5.52, "band_gap_eV": 0.0, "states_at_fermi_level_per_eV_per_atom": 0.17, "unenhanced_sommerfeld_coefficient_mJ_per_K2_per_mol_of_atoms": 0.41, "density_g_per_cm3": 9.53, "volume_Å3_per_atom": 14.59, "magnetic_order": "none", "formation_energy_with_spin_orbit_eV_per_atom": -0.822, "band_gap_with_spin_orbit_eV": 0.0, "states_at_fermi_level_with_spin_orbit_per_eV_per_atom": 0.19, "dimensions_of_bonding": 3, "is_polar": true, "nearest_neighbours_Å": {"Ni–Al": 2.41, "Ni–Ga": 2.43, "Ir–Al": 2.61, "Ti–Ir": 2.65}, "neighbours": {"Ti1": "4 Ir at 2.66 Å, 1 Ni at 2.70 Å, 4 Ga at 2.86 Å, 2 Al at 2.91 Å and 2 Ti at 3.01 Å", "Ti2": "4 Ir (2 at 2.65 and 2 at 2.68 Å), 1 Ni at 2.77 Å, 4 Ga (2 at 2.85 and 2 at 2.86 Å), 2 Al at 2.88 Å and 2 Ti at 3.01 Å", "Ni": "2 Al at 2.41 Å, 4 Ga at 2.43 Å and 3 Ti (1 at 2.70 and 2 at 2.77 Å)", "Ir": "1 Al at 2.61 Å, 2 Ga at 2.64 and 2.65 Å, 6 Ti (2 at 2.65, 2 at 2.66 and 2 at 2.68 Å) and 2 Ir at 3.01 Å", "Ga": "2 Ni at 2.43 Å, 2 Ir at 2.64 and 2.65 Å, 6 Ti (2 at 2.85 and 4 at 2.86 Å) and 2 Ga at 3.01 Å", "Al": "2 Ni at 2.41 Å, 2 Ir at 2.61 Å, 6 Ti (4 at 2.88 and 2 at 2.91 Å) and 2 Al at 3.01 Å"}, "shortest_distances_of_other_pairs_Å": {"Ni–Ni": 3.01, "Ga–Al": 3.27}, "lowest_mixture_of_other_formulas": [{"formula": "Ti3NiIr2Ga3", "space_group": "P-62m", "share_of_atoms": 0.667, "formation_energy_eV_per_atom": -0.806, "structure_is_from": "OQMD"}, {"formula": "Ti13Ir8Al9", "space_group": "R3m", "share_of_atoms": 0.238, "formation_energy_eV_per_atom": -0.921, "structure_is_by_analogy": true}, {"formula": "NiAl", "space_group": "Pm-3m", "share_of_atoms": 0.064, "formation_energy_eV_per_atom": -0.676, "structure_is_from": "the Materials Project"}, {"formula": "Ir2TiAl", "space_group": "I4/mmm", "share_of_atoms": 0.021, "formation_energy_eV_per_atom": -1.078, "structure_is_from": "OQMD"}, {"formula": "Ni2TiAl", "space_group": "Fm-3m", "share_of_atoms": 0.011, "formation_energy_eV_per_atom": -0.636, "structure_is_from": "the Materials Project"}], "energy_above_that_mixture_meV_per_atom": 5}, "notes_on_the_results": {"notes": ["The formation energy is relative to ω-Ti (lower in r²SCAN than its usual form), ferromagnetic fcc Ni, fcc Ir, α-Ga and fcc Al.", "No lower state came from starting with parallel spins."]}, "run_times": {"relaxation_and_ground_state": ["The learned potential PET-OMat, first guess at the structure, which DFT may not use (9 atoms): 10 s on 4 vCPUs (AMD EPYC).", "r²SCAN single point, 5 runs (9 atoms): from 12 s (240 k-points, light settings) to 29 s (660 k-points) on 4 vCPUs (AMD EPYC), summing to 1.8 min.", "r²SCAN relaxation (9 atoms, 288 k-points, 5 steps): 13 s on 16 vCPUs (AMD EPYC).", "r²SCAN single point with band energies (9 atoms, 336 k-points, bands at 258 k-points): 16 s on 16 vCPUs (AMD EPYC).", "r²SCAN single point with density of states (9 atoms, 150 k-points, 1,200-point k-mesh for the density of states): 13 s on 16 vCPUs (AMD EPYC).", "r²SCAN+SOC single point with density of states (9 atoms, 150 k-points, 1,200-point k-mesh for the density of states): 34 s on 16 vCPUs (AMD EPYC).", "Together these used 28 vCPU-minutes."]}}